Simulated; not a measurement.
{"formula": "Cs5PuO6", "space_group": "C2/m", "property": "electric field gradients and quadrupole couplings", "method": {"name": "r²SCAN+U (U = 1 eV on Pu)", "program": "dft", "known_error": "In our tests on 74 crystals, none a known magnet or with a U, 83 quadrupole couplings lay typically 10% from the measured ones, but small ones can be far off, and in four salts with nearly degenerate d orbitals Fe's Mössbauer splittings were mostly 1.6 to 3 times too large."}, "notes": ["The gradients are for atoms at rest. Vzz is the tensor's principal value of largest size. A coupling is the size of eQVzz/h, for the isotope's tabulated quadrupole moment Q (Stone, IAEA, INDC(NDS)-0833, 2021). A site's number counts its element's sites in the structure's order.", "Spin–orbit coupling is left out, which can move the gradients at and beside Pu. In our tests it moved some heavy elements' by next to nothing, and Bi's in Bi₂Se₃ by over half.", "The gradients are those of the magnetic state, whose order, uneven filling of the orbitals or slight distortion can give a site a gradient or an asymmetry that the structure's symmetry forbids. Where it makes a site's atoms differ, the largest is given. An NQR line leaves out the hyperfine field of that order, which would split it.", "The remaining notes are on the crystal's structure and ground state.", "With spin–orbit coupling a gap in r²SCAN+U is usually too narrow, so it needn't be nearer the real one than the gap without.", "r²SCAN+U can choose the wrong magnetic order, or give one to a crystal that really has none."], "caution": "The crystal's structure or ground state is in some doubt; see the notes after the results.", "structure": {"cell": {"a": 7.113, "b": 12.29, "c": 6.87, "beta": 109.9}, "sites": [["Cs", "2a", 0, 0, 0], ["Cs", "4g", 0, 0.3349, 0], ["Cs", "4h", 0, 0.1667, 0.5], ["Pu", "2d", 0, 0.5, 0.5], ["O", "4i", 0.3308, 0, 0.6868], ["O", "8j", 0.1763, 0.3846, 0.681]], "relaxed_in": "r²SCAN+U (U = 1 eV on Pu)", "starting_structure": "a calculated one from the Alexandria database"}, "values": {"sites": {"Cs1": {"Vzz_1e21_V_per_m2": -29.2, "asymmetry": 0.26, "isotope": "133Cs", "quadrupole_coupling_size_MHz": 2.42, "highest_NQR_line_MHz": 0.515}, "Cs2": {"Vzz_1e21_V_per_m2": -16.7, "asymmetry": 0.45, "isotope": "133Cs", "quadrupole_coupling_size_MHz": 1.38, "highest_NQR_line_MHz": 0.29}, "Cs3": {"Vzz_1e21_V_per_m2": 18.8, "asymmetry": 0.03, "isotope": "133Cs", "quadrupole_coupling_size_MHz": 1.56, "highest_NQR_line_MHz": 0.334}, "Pu": {"Vzz_1e21_V_per_m2": null}, "O1": {"Vzz_1e21_V_per_m2": 5.26, "asymmetry": 0.05, "Vzz_axis": "towards a neighbouring Pu", "isotope": "17O", "quadrupole_coupling_size_MHz": 3.26, "highest_NQR_line_MHz": 0.977}, "O2": {"Vzz_1e21_V_per_m2": 5.41, "asymmetry": 0.05, "Vzz_axis": "towards a neighbouring Pu", "isotope": "17O", "quadrupole_coupling_size_MHz": 3.35, "highest_NQR_line_MHz": 1.0}}}, "ground_state": {"method": "r²SCAN+U", "program": "dft", "energy_above_hull_meV_per_atom": 0, "magnetic_order": "ferromagnetic", "kind_of_order_is_decided_in_this_method": false}, "notes_on_the_results": {"notes": ["In 10²¹ V/m², Vzz comes out as −6.71 (asymmetry 0.45) at Pu. That isn't given as a value, since the f shell may be partly filled, and this calculation can't be relied on for which of its orbitals are filled.", "By Löwdin's projections, O1's p orbital along the axis of Vzz holds 1.48 electrons, and the two across it 1.62 each on average; O2's p orbital along the axis of Vzz holds 1.48 electrons, and the two across it 1.62 each on average. These counts move charge from anions to cations, so they compare only between sites with like neighbours, and to about 0.03 electron. In our tests an imbalance of under 0.2 electron followed the gradient poorly.", "The remaining notes are on the crystal's structure and ground state.", "The ground state's moments on plutonium are the spins alone, without the orbital moments that spin–orbit coupling brings. The real moments on plutonium, and their order, may be quite different, or they may vanish.", "The magnetic order is undecided, since the lowest states are too close to rank with confidence.", "The electrons with a U may settle in several states, and this is the lowest that a search found in this cell."]}, "run_times": {"this_property": ["r²SCAN+U single point with electric field gradients (12 atoms, 162 k-points, spin-polarised): 30 s on 16 vCPUs (Intel Xeon).", "r²SCAN+U single point (12 atoms, 162 k-points, spin-polarised): 21 s on 16 vCPUs (AMD EPYC).", "Together these used 14 vCPU-minutes."]}}